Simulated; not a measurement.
{"formula": "GaTa2V2Se8", "space_group": "Imm2", "property": "electric field gradients and quadrupole couplings", "method": {"name": "r²SCAN", "program": "dft", "known_error": "In our tests on 74 crystals, none a known magnet or with a U, 83 quadrupole couplings lay typically 10% from the measured ones, but small ones can be far off, and in four salts with nearly degenerate d orbitals Fe's Mössbauer splittings were mostly 1.6 to 3 times too large."}, "notes": ["The gradients are for atoms at rest. Vzz is the tensor's principal value of largest size. A coupling is the size of eQVzz/h, for the isotope's tabulated quadrupole moment Q (Stone, IAEA, INDC(NDS)-0833, 2021). A site's number counts its element's sites in the structure's order.", "Spin–orbit coupling is left out, which can move the gradients at and beside Ta. In our tests it moved some heavy elements' by next to nothing, and Bi's in Bi₂Se₃ by over half.", "The remaining notes are on the crystal's structure and ground state.", "r²SCAN can choose the wrong magnetic order, or give one to a crystal that really has none."], "caution": "The crystal's structure or ground state is in some doubt; see the notes after the results.", "structure": {"cell": {"a": 7.38, "b": 7.437, "c": 10.37}, "sites": [["Ga", "2a", 0, 0, 0], ["Ta", "4c", 0.2094, 0, 0.3948], ["V", "4d", 0, 0.223, 0.6062], ["Se", "4c", 0.2593, 0, 0.6272], ["Se", "4c", 0.272, 0, 0.1301], ["Se", "4d", 0, 0.2627, 0.363], ["Se", "4d", 0, 0.2685, 0.8616]], "relaxed_in": "r²SCAN", "starting_structure": "a guess, made by putting other elements into another crystal's structure, and relaxing or resizing it with learned potentials"}, "values": {"sites": {"Ga": {"Vzz_1e21_V_per_m2": -1.55, "asymmetry": 0.75, "Vzz_axis": "along a", "isotope": "69Ga", "quadrupole_coupling_size_MHz": 6.39, "highest_NQR_line_MHz": 3.48}, "Ta": {"Vzz_1e21_V_per_m2": 5.66, "asymmetry": 0.77, "isotope": "181Ta", "quadrupole_coupling_size_MHz": 433, "highest_NQR_line_MHz": 87.1}, "V": {"Vzz_1e21_V_per_m2": 2.24, "asymmetry": 0.22, "isotope": "51V", "quadrupole_coupling_size_MHz": 2.82, "highest_NQR_line_MHz": 0.601}, "Se1": {"Vzz_1e21_V_per_m2": -7.45, "asymmetry": 0.27}, "Se2": {"Vzz_1e21_V_per_m2": 18.6, "asymmetry": 0.26}, "Se3": {"Vzz_1e21_V_per_m2": 6.06, "asymmetry": 0.46}, "Se4": {"Vzz_1e21_V_per_m2": 16.2, "asymmetry": 0.33}}}, "ground_state": {"method": "r²SCAN", "program": "dft", "energy_above_hull_meV_per_atom": 0, "magnetic_order": "ferrimagnetic", "kind_of_order_is_decided_in_this_method": false}, "notes_on_the_results": {"notes": ["By Löwdin's projections, Ga's p orbital along the axis of Vzz holds 0.57 electrons, and the two across it 0.56 each on average. These counts move charge from anions to cations, so they compare only between sites with like neighbours, and to about 0.03 electron. In our tests an imbalance of under 0.2 electron followed the gradient poorly.", "The gradients are those of the magnetic state, whose order, uneven filling of the orbitals or slight distortion can give a site a gradient or an asymmetry that the structure's symmetry forbids. Where it makes a site's atoms differ, the largest is given. Vzz runs from +1.88 to +2.24 at V, from +3.93 to +6.06 at Se3 and from +15.7 to +16.2 at Se4. An NQR line leaves out the hyperfine field of that order, which would split it.", "The remaining notes are on the crystal's structure and ground state.", "The magnetic order is undecided, since the runs disagree on how the lowest states rank.", "In its magnetic order, a distortion shifts atoms by up to 0.04 Å, which is averaged out in the structure that is given.", "Calculated moments can open a gap as narrow as this crystal's in one that is really a metal, as r²SCAN's do in TaSe₂, though a real gap may also be wider."]}, "run_times": {"this_property": ["r²SCAN single point with electric field gradients (26 atoms, 72 k-points, spin-polarised): 1.7 min on 16 vCPUs (AMD EPYC).", "r²SCAN single point (26 atoms, 72 k-points, spin-polarised): 3.8 min on 16 vCPUs (AMD EPYC).", "Together these used 87 vCPU-minutes."]}}